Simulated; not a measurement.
{"formula": "Mn2CoIn", "space_group": "Imm2", "property": "relaxed structure and formation energy", "method": {"name": "r²SCAN", "program": "dft", "known_error": "On magnetic metals in our tests, it missed measured formation enthalpies by 0.08 eV per atom and volumes by 2% on average. Its competing phases and elements may have used one too. Put on one zero, their energies agreed within 0.13 meV per atom in nine of ten, but about one magnetic run in fifty ended in another state."}, "notes": ["A learned potential took the relaxation's first steps, and DFT finished it. No distortion of lower symmetry was looked for, except any that an order of spins or orbitals brings, so the crystal may be unstable against one.", "The hull is built from a list of measured and predicted phases of these elements, in the same method. Most of those were relaxed by a learned potential and then loosely by DFT, which in a few left the potential's cell as it was.", "In our tests the cohesive energies of 22 transition metals missed by 0.4 eV per atom on average, and a compound carries its elements' errors in proportion.", "The states at the Fermi level are averaged over about 0.1 eV.", "A label such as Mn1 counts that element's sites, in the structure's order.", "r²SCAN puts the magnetic metals Cr, Fe and Co too low in energy beside many of their compounds, so one that has been made can seem unstable, most of all where that element is among its competing phases. In our tests, the formation energies of CoSb, Co₂P, Zr₂Co, HfCo₂, FeGe, FeSi and Cr₃Si lay about 0.1 to 0.2 eV per atom above measured ones, but those of Pt's alloys with Cr or Fe (CrPt₃, FePt, FePt₃ and Fe₃Pt) lay about as far below.", "r²SCAN can give a metal moments that are too large, or that the real one lacks, and can choose the wrong order.", "r²SCAN's large moments on Mn made several metals' volumes over 5% too large in our tests."], "caution": "Some of these results are doubtful; see the notes after them.", "structure": {"cell": {"a": 3.29, "b": 4.349, "c": 8.462}, "sites": [["Mn", "2a", 0, 0, 0], ["Mn", "2b", 0, 0.5, 0.2471], ["Co", "2a", 0, 0, 0.5163], ["In", "2b", 0, 0.5, 0.7646]], "relaxed_in": "r²SCAN", "before_relaxation": {"source": "a calculated one from the Materials Project", "space_group": "F-43m", "cell": {"a": 6.174}, "sites": [["Mn", "4a", 0, 0, 0], ["Mn", "4c", 0.25, 0.25, 0.25], ["Co", "4b", 0.5, 0.5, 0.5], ["In", "4d", 0.75, 0.75, 0.75]]}}, "values": {"formation_energy_eV_per_atom": -0.046, "energy_above_hull_meV_per_atom": 124, "cohesive_energy_eV_per_atom": 3.44, "band_gap_eV": 0.0, "states_at_fermi_level_per_eV_per_atom": 0.35, "unenhanced_sommerfeld_coefficient_mJ_per_K2_per_mol_of_atoms": 0.83, "density_g_per_cm3": 7.78, "volume_Å3_per_atom": 15.13, "magnetic_order": "antiferromagnetic", "kind_of_order_is_decided_in_this_method": false, "net_moment_μB_per_formula_unit": 0.0, "dimensions_of_bonding": 3, "is_polar": true, "nearest_neighbours_Å": {"Mn–Co": 2.55, "Co–In": 2.69, "Mn–Mn": 2.7}, "neighbours": {"Mn1": "4 Mn (2 at 2.70 and 2 at 3.02 Å), 4 Co at 2.73 Å and 4 In (2 at 2.78 and 2 at 2.95 Å)", "Mn2": "2 Co at 2.55 Å, 4 Mn (2 at 2.70 and 2 at 3.02 Å) and 4 In at 2.73 Å", "Co": "6 Mn (2 at 2.55 and 4 at 2.73 Å) and 4 In (2 at 2.69 and 2 at 3.02 Å)", "In": "4 Co (2 at 2.69 and 2 at 3.02 Å) and 8 Mn (4 at 2.73, 2 at 2.78 and 2 at 2.95 Å)"}, "shortest_distances_of_other_pairs_Å": {"Co–Co": 3.29, "In–In": 3.29}, "lowest_mixture_of_other_formulas": [{"formula": "Mn2Co", "space_group": "I4/mmm", "share_of_atoms": 0.75, "formation_energy_eV_per_atom": -0.227, "structure_is_from": "our own calculations"}, {"formula": "In", "share_of_atoms": 0.25}], "energy_above_that_mixture_meV_per_atom": 124}, "measured": ["Measured on Mn2CoIn (F-43m): saturation moment per atom 0.475 μB (polycrystal, 5 K, SQUID)."], "notes_on_the_results": {"notes": ["The crystal's relaxation began in space group F-43m with 4 atoms in the primitive cell, and didn't keep that symmetry.", "The formation energy is relative to antiferromagnetic δ-Mn (lower in r²SCAN than its usual form), ferromagnetic fcc Co (lower in r²SCAN than its usual form) and tetragonal In.", "Another structure of this formula, one from the Materials Project in space group F-43m, lies 29 meV per atom above the crystal.", "The magnetic order is undecided, since the order that was lowest in rougher runs has no final run on this structure.", "The pattern of the opposed spins is in doubt, since the order that was lowest in rougher runs seems to lack a change of structure by which the ground state gained.", "Against the structure on which the magnetic orders were first compared, the lowest one's relaxation strains the crystal by up to 35.1% and shifts atoms by up to 0.07 Å."]}, "run_times": {"relaxation_and_ground_state": ["r²SCAN single point, 21 runs (spin-polarised): from 4 s (4 atoms, 6×6×6 k-mesh) to 69 s (8 atoms, 704 k-points) on 4 vCPUs, summing to 6.5 min.", "r²SCAN single point (8 atoms, 704 k-points, spin-polarised): 10 s on 16 vCPUs (AMD EPYC).", "r²SCAN relaxation, 9 runs (spin-polarised): from 7 s (4 atoms, 9×9×9 k-mesh, 3 steps) to 2.9 min (8 atoms, 288 k-points, 7 steps) on 4 vCPUs, summing to 8.1 min.", "r²SCAN relaxation (8 atoms, 704 k-points, spin-polarised, 5 steps): 29 s on 16 vCPUs (AMD EPYC).", "r²SCAN single point, 4 runs (spin-polarised, light settings): from 10 s (4 atoms, 9×9×9 k-mesh) to 6.3 min (8 atoms, 512 k-points) on 4 vCPUs, summing to 7.4 min.", "r²SCAN single point with band energies (8 atoms, 704 k-points, bands at 324 k-points, spin-polarised): 20 s on 16 vCPUs (AMD EPYC).", "Together these used 1.7 vCPU-hours."]}}